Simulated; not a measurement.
{"formula": "HfNiGe", "space_group": "Pnma", "property": "core-level shift in X-ray photoemission", "of": {"line": "Ge 3d", "reference": "germanium, in space group 227"}, "method": {"name": "r²SCAN without spin–orbit coupling, with a core electron lifted to the Fermi level on one atom in a supercell of 48 atoms, and the valence electrons relaxed (ΔSCF). Our own script subtracts the reference crystal's result", "program": "VASP 6.6.1, with our DFT code and pydefect 0.10.1 for a charged supercell's images", "known_error": "In our tests on 43 lines of metals it missed the measured shifts by 0.3 eV on average, and Pd's and Pt's in intermetallics were about 0.6 too high."}, "notes": ["The reference is counted from its valence band's top, so the shift is higher than it would be from its Fermi level, by up to its gap. The reference's hole is corrected for its periodic images, and that is subtracted with it.", "A positive shift is a higher binding energy than the reference's. The initial-state part is from the level's depth in the ground state, and the screening part is positive where the hole is screened less well than in the reference. Satellites, vibrations and surfaces are left out.", "The level's depth is from the crystal's own cell, and the screening part from two runs of the supercell with the same settings, with the hole and without. There the hole's atom is a species of its own, and the others may have softer PAW files.", "The reference was calculated at its measured structure.", "The remaining notes are on the crystal's structure and ground state.", "A real form can lie above another if it is made at high pressure or temperature. DFT can also misrank two forms, as r²SCAN puts rutile above anatase, and hcp Co above bcc."], "values": {"binding_energy_from_the_fermi_level_eV": 28.43, "binding_energy_shift_eV": -0.93, "initial_state_part_eV": -0.77, "screening_part_eV": -0.16, "counted_from": "the Fermi level", "reference_counted_from": "the valence band's top"}, "structure": {"cell": {"a": 6.49, "b": 3.848, "c": 7.269}, "sites": [["Hf", "4c", 0.0184, 0.25, 0.1902], ["Ni", "4c", 0.1389, 0.25, 0.5622], ["Ge", "4c", 0.2652, 0.25, 0.8851]], "relaxed_in": "r²SCAN", "starting_structure": "a calculated one from the Materials Project"}, "ground_state": {"method": "r²SCAN", "program": "our DFT code", "energy_above_hull_meV_per_atom": 37, "magnetic_order": "none"}, "notes_on_the_results": {"notes": ["The remaining notes are on the crystal's structure and ground state.", "The crystal lies 37 meV per atom above another structure of this formula, one built by analogy with a form of HfNiSn, in space group F-43m."]}, "run_times": {"this_property": ["Our DFT code, r²SCAN DFPT permittivity and Born charges with their ground state (2 atoms, 9×9×9 k-mesh, further k-points of its own for the field's response): 6 s on 4 vCPUs (AMD EPYC).", "pydefect, image-charge correction: 3 s on 4 vCPUs (AMD EPYC).", "Its runs, timed or not, include those on its reference."]}}